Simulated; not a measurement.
{"step": "Al(CH3CH(CH2)CH3)F* → AlF* + CH3CH(CH2)CH3*", "abbreviations": {"CH3CH(CH2)CH3": "isobutyl, C4H9"}, "face": "NiAl(100)", "about": "Part of a network of reactions for the thermal atomic layer deposition of NiAl on itself. The slab was cut from the crystal at rev-vdW-DF2's lattice (a = 2.881 Å), and is 8.6 Å thick, with its lowest 57% of atoms held and Al outermost. In rev-vdW-DF2 its surface energy is 26% above that of the lowest face that was tried, (110), at chemical potentials midway between those of the film's equilibria with its two neighbouring solids. In rev-vdW-DF2's tests of this slab with Cl, CO and an adatom, a finer k-mesh than the energies' moved an energy of adsorption by up to 0.02 eV (1.4%), a wider cell (where the site was the same) by 0.007 eV (0.4%), and more held layers by 0.03 eV (1.9%), where the percentages are of those energies' mean size.", "method": "Plane-wave PAW DFT in our DFT code. rev-vdW-DF2 made the structures and vibrations, from starts that learned potentials proposed, and r²SCAN+rVV10, optB88-vdW and RPBE are single points on those structures. optB88-vdW is close kin to rev-vdW-DF2, so their agreement shows little, and RPBE has no dispersion, so it binds large fragments too weakly. A star marks what is adsorbed. Each fragment is alone in its cell on a clean face, where a film that grows is crowded and rough. Energies are electronic, with no zero-point energy unless they say so. The slab is Al48Ni36, with its lowest 48 atoms held, in a cell of 1.00 nm² by 27.5 Å, with a dipole correction. Its k-mesh is 2×2 shifted for structures and 3×3 shifted for energies, which are extrapolated from a Gaussian smearing of 0.2 eV. Each energy had a search for lower electronic states. rev-vdW-DF2's also tested for a magnet, and the other methods have spin only where it found one. Wavenumbers are with the slab held still, so by the reduced mass the stretch of a bond to one of its atoms is too low, by up to about half where that atom is much the lighter. Reactants and products are each at their lowest found, and apart, from runs that aren't among those timed here. Atoms count as bonded within 1.22 times the sum of their covalent radii plus 0.1 Å, and hollows of different stacking aren't told apart.", "search": "The learned potential PET-MAD began 18 scans and 40 guesses with the bonds half made, and refined the lowest, which it also tried at 24 other places. Another learned potential climbed from 32 copies of the lowest tops. DFT tried 3 of the lowest paths, and a lower one may exist. Moves between sites and conformers are taken to be faster than the step. One calculator jumped between all these structures, which is the likely cause of any warning on its trajectory's energy.", "known_errors": ["Against 15 barriers of small molecules on Ru, Rh, Ir and NiAl, derived from measurements (three are those of functionals that match molecular beams, one of them RPBE), the mean absolute error was 0.41 eV (46% of the mean size) in rev-vdW-DF2, 0.50 (55%) in r²SCAN+rVV10, 0.35 (39%) in optB88-vdW and 0.16 (18%) in RPBE. On average rev-vdW-DF2 put the 7 from the gas 0.56 eV (77%) too low, the 5 splittings on the surface 0.29 eV (31%) too low and the 3 recombinations 0.28 eV (22%) too high. In rev-vdW-DF2, 29 differences between them of over 0.2 eV (0.87 on average) were 58% off, and 86% had the right sign. So rev-vdW-DF2 missed our pass mark (0.2 eV and 25%, with differences under 50% off and 85% right in sign). RPBE met it. Trends between faces are barely tested. No measured case had a halogen, a precursor or a large ligand, or was on Mo or a silicide.", "In all 26 whole reactions that were checked against tabulated enthalpies (of metal halides, carbonyls and RuO₄), all four methods put the way from the gaseous precursor to the film too far uphill, by a mean 1.6 to 1.9 eV a molecule (47% to 57% of the mean size). Their spread doesn't show this error, and how it's shared among the steps is unknown.", "A random 162 steps were searched again on PET-MAD alone, about three times as hard and from another seed. In rev-vdW-DF2 its top was over 0.1 eV lower (about 14% of a typical barrier) in 24, and that much higher in 11. Only 10 of the lower ones were converged saddles that lead to the products, and those were at most 0.5 eV lower.", "As a test of the program alone, VASP made r²SCAN+rVV10 single points on the same structures for 1099 steps of smaller fragments without spin. Its barriers differed from our DFT code's by a mean 0.004 eV (0.6% of their mean size), and by at most 0.03."], "outcome": "The top is a saddle that was converged on DFT's forces, with a negative curvature along its mode. DFT relaxations from its two sides gave the structures before and after it. Those could stop at 0.05 eV/Å, so either may be a shelf and no true minimum.", "top_above_the_reactants_eV": {"rev-vdW-DF2": 0.38, "r²SCAN+rVV10": 0.44, "optB88-vdW": 0.42, "RPBE": 0.57, "range": "0.19 eV, 42% of their mean size (0.06 eV without RPBE)"}, "reaction_energy_eV": {"rev-vdW-DF2": -0.39, "r²SCAN+rVV10": -0.34, "optB88-vdW": -0.38, "RPBE": -0.36, "range": "0.05 eV, 14% of their mean size (0.05 eV without RPBE)", "signs": "agree"}, "rates": {"about": "By transition-state theory, at kT/h over the highest in free energy of the top and the two sides, with no tunnelling, diffusion or count of equivalent paths. Where two fragments meet, a constant is per site, and is to be multiplied by both coverages. The adsorbate's atoms vibrate harmonically on a rigid slab, with imaginary modes and those under 50 cm⁻¹ raised to that, which understates the entropy of what is loosely bound.", "°C": [200, 300, 400], "forward": {"rev-vdW-DF2_zero_point_change_to_the_top_eV": -0.05, "rev-vdW-DF2_prefactor_over_the_top_at_300_°C_per_s": "2.0e+12", "log10_rate_constant_per_s": {"rev-vdW-DF2": [8.8, 9.4, 9.9], "r²SCAN+rVV10": [8.1, 8.8, 9.4], "optB88-vdW": [8.3, 9.0, 9.5], "RPBE": [6.7, 7.7, 8.4], "range": [2.1, 1.7, 1.5], "range_without_RPBE": [0.7, 0.6, 0.5]}}, "backward": {"rev-vdW-DF2_zero_point_change_to_the_top_eV": -0.01, "rev-vdW-DF2_prefactor_over_the_top_at_300_°C_per_s": "1.7e+12", "log10_rate_constant_per_s": {"rev-vdW-DF2": [4.1, 5.6, 6.6], "r²SCAN+rVV10": [4.0, 5.4, 6.5], "optB88-vdW": [3.7, 5.2, 6.3], "RPBE": [2.5, 4.2, 5.4], "range": [1.6, 1.4, 1.2], "range_without_RPBE": [0.4, 0.4, 0.3]}}}, "in_rev-vdW-DF2": {"apart": {"Al(CH3CH(CH2)CH3)F*": "Al to 4 Al; F to 1 Al", "AlF*": "Al to 4 Al", "CH3CH(CH2)CH3*": "C to 1 Al"}, "along_the_path": {"before": {"eV_against_the_top_on_the_structures_mesh": -0.02, "parting_Al1–C2_Å": 2.31, "bonded": "Al to 4 Al; C to 1 Al"}, "top": {"eV_against_the_top_on_the_structures_mesh": 0.0, "parting_Al1–C2_Å": 2.76, "bonded": "Al to 4 Al; C to 1 Al"}, "after": {"eV_against_the_top_on_the_structures_mesh": 0.0, "parting_Al1–C2_Å": 2.91, "bonded": "Al to 4 Al; C to 1 Al"}}, "at_the_top": {"bonds_to_the_slab_Å": {"Al1–Al(s)": [2.63, 2.69, 2.71, 2.84], "C2–Al(s)": [2.09]}, "own_bonds_Å": {"C2–C5": 1.53, "C5–C7": 1.53, "C5–C11": 1.53, "Al1–F15": 1.68}, "bader_charge_e": -0.88, "bader_charges_e": {"Al1": 0.8, "C2": -0.68, "C5": 0.07, "C7": 0.01, "C11": 0.02, "F15": -0.89}, "work_function_eV": {"clean": 4.22, "with_it": 4.47}, "largest_move_of_a_slab_atom_Å": 0.2, "wavenumbers_cm-1": "39 50 75 79 93 114 149 156 165 197 226 233 301 374 396 520 593 760 801 873 929 941 982 1038 1129 1151 1173 1235 1250 1344 1358 1369 1423 1427 1440 1445 2478 2819 2921 2925 2928 2984 2991 2999 3006", "structure_Å": "Al1 0.00 0.00 1.91; C2 -2.71 -0.46 2.23; H3 -2.06 -0.02 3.00; H4 -3.53 0.28 2.15; C5 -3.24 -1.78 2.79; H6 -3.68 -2.41 1.95; C7 -2.15 -2.65 3.42; H8 -2.55 -3.61 3.76; H9 -1.33 -2.85 2.70; H10 -1.70 -2.13 4.28; C11 -4.41 -1.56 3.76; H12 -4.07 -0.95 4.62; H13 -5.23 -1.01 3.27; H14 -4.80 -2.51 4.14; F15 0.12 0.01 3.59; Al(s) -0.62 1.92 0.10; Al(s) 1.76 0.39 0.00; Al(s) -2.22 -0.42 0.19; Al(s) 0.18 -1.96 0.08"}}, "doubts": ["Some of these results are doubtful; see the notes after them."], "notes_on_the_results": {"doubts": ["On a rigid slab the saddle has no imaginary mode, so its lowest one is left out of the rates."]}, "run_times": ["a search for a fragment's poses with the learned potential PET-MAD (99 atoms): 829 s on 16 vCPUs (AMD EPYC).", "a search for a step's saddles with the learned potential PET-MAD (99 atoms): 1,582 s on 16 vCPUs (AMD EPYC).", "rev-vdW-DF2 search for a saddle and its ends in our DFT code, with the learned potential PET-MAD choosing the steps (99 atoms): 1,144 s on 16 vCPUs (AMD EPYC).", "rev-vdW-DF2 relaxation of a slab in our DFT code (84 atoms): 53 s on 16 vCPUs (Intel Xeon).", "rev-vdW-DF2 single point on a slab in our DFT code, with a search for lower electronic states, 3 runs (84 to 99 atoms): 37 to 383 s each on 16 vCPUs (AMD EPYC, Intel Xeon).", "r²SCAN+rVV10 single point on a slab in our DFT code, with a search for lower electronic states, 2 runs (84 to 99 atoms): 130 to 155 s each on 16 vCPUs (AMD EPYC).", "optB88-vdW single point on a slab in our DFT code, with a search for lower electronic states, 2 runs (84 to 99 atoms): 54 to 73 s each on 16 vCPUs (AMD EPYC, Intel Xeon).", "RPBE single point on a slab in our DFT code, with a search for lower electronic states, 2 runs (84 to 99 atoms): 44 to 54 s each on 16 vCPUs (AMD EPYC, Intel Xeon).", "searches for saddles and their ends with a learned potential, and not DFT (99 atoms): 19 s on one shared H100.", "rev-vdW-DF2 force constants of an adsorbate by finite differences in our DFT code, 3 runs (99 atoms): 437 to 1,154 s each on 16 vCPUs (AMD EPYC, Intel Xeon)."]}